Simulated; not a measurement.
{"property": "core-level binding energies and their shifts (XPS)", "surface": "bare Mo(110)", "species": "CpH (cyclopentadiene), adsorbed whole. 2 of its C are each bonded to 1 Mo of the surface; 2 of its C are each bonded to 2 Mo of the surface.", "structure_from": "r²SCAN+rVV10 in our DFT code relaxed it, after a search with a learned potential. It's the lowest structure found in which the adsorbate stays whole, and its reactions, which may lead lower, weren't searched for. In that functional it lies at -2.81 eV from the clean slab and the free adsorbate.", "series": ["Core levels after adsorption of CpH on the close-packed faces of bare metals, changing the metal", "Core levels after adsorption of CpH on the metals, nitrides and oxides that meet in selective deposition, changing the surface"], "slab": "The slab was cut from the bulk crystal, with 4 atomic layers. The lowest 2 are held at the bulk's places. Here its cell has 64 Mo, 5 C and 6 H in all, on 1.12 nm², which makes 0.89 of the added species per nm².", "definition": "A binding energy is the energy that takes one electron out of that atom's core shell, with the other electrons relaxed and the nuclei held, as in the main line of an X-ray photoelectron spectrum (XPS). It counts from the Fermi level. For a shift from a gas, the clean face's work function is added. A shift is this line less the other, so that a positive one is a higher binding energy. Its initial-state part is the change in the depth of the shell's Kohn–Sham level without a hole, and its final-state part is the rest, which is negative where the hole is better screened. Satellites, multiplets and vibrations are left out.", "method": "Plane-wave PAW DFT in VASP 6.6.1, in r²SCAN, RPBE and PBEsol, all on that one structure, with a cutoff of 450 eV, real-space projectors, Gaussian smearing of 0.15 eV, a Γ-centred 3×3 mesh, and the Coulomb kernel cut off across the vacuum. The PAW files are Mo_sv, C and H. Each energy is the difference of two self-consistent total energies, with and without the hole (ΔSCF). The hole is spherical and has no spin, and the rest of the core is frozen. The runs have no spin. The electron goes to the Fermi level. Our own classical correction, for a charge and its mirror image with the calculated dipole, takes out the repulsion of the hole's periodic images. Charges are Bader's, from critic2, and count the hole's own. They're only a rough guide to a shift, since a hole makes its atom's basin swell, and the border between two atoms of one element moves easily. So a species' gain of Bader electrons overstates what the hole draws from the slab, most of all where its atom is bonded to the surface. A bond here is a distance within about 0.4 Å of the sum of two covalent radii.", "scale": "The calculation gives only differences, so each functional is made to match one measured line of each element, which no shift depends on: C 1s at 290.84 eV in CH4 gas (as given by Wang and Chong, 2025); Mo 3d5/2 at 227.9 eV from the Fermi level in molybdenum (as given by the X-Ray Data Booklet).", "known_errors": "Our lab check was on faces of metals, clean and with atoms or small molecules. r²SCAN missed 19 measured shifts of the substrate's own top atoms by 0.07 eV on average, or 20% of their mean size (RPBE by 0.06 eV and PBEsol by 0.06 eV), and by 0.1 at most, and had the right sign in 15 of the 15 of 0.2 eV or more. It missed 34 binding energies by 0.20 eV on average, or 0.05% (RPBE by 0.26 eV and PBEsol by 0.27 eV), and by 0.7 at most. In a change of those from one species or surface to another it missed by 0.29 eV, or 23% of the changes' mean size. That met our own marks. It had no case like this one, with such a species on this sort of substrate, so these values' errors may be larger. On the molecules by which we chose the PAW files, r²SCAN's shifts differed on average from those of all-electron PySCF, whose whole core relaxes, by 0.05 eV for C (1%; 10 molecules; 0.03 eV in the final-state part alone) and 0.17 eV for Mo (3%; 4 molecules; 0.04 eV in the final-state part alone). In tests on Al, Cu or Ru, a line moved by 0.02 eV on average and 0.07 at most with the holes twice as far apart, at the same coverage (6 holes, in PBEsol); by 0.01 eV on average and 0.02 at most with a finer k-mesh (6 holes, in PBEsol); by 0.04 eV on average and 0.14 at most with a cutoff of 600 eV and exact projectors (6 holes, in r²SCAN). At the top of a tall species the holes' distance moved one by 0.11 eV. No thicker slab of a metal was tested. No shift of a surface species from a free molecule was checked against measurements, and such a one also has the error of the face's vacuum level. The lines are for this coverage, and include the field of the species in the other cells. In three PBEsol tests outside metals, a quarter of the coverage moved a line by 0.14 to 0.37 eV, or 14 to 27% of the species' change to the vacuum level. A line also depends on its structure: bonds 0.02 Å shorter moved one molecule's Hf 4f by 0.22 eV.", "substrate": {"about": "Its own lines are of a hole in a supercell of 64 atoms of the bulk crystal, at the slab's calculated lattice. The scales' crystals have lattices of their own, so even a pure metal's line can differ a little from the one that sets its scale.", "binding_energy_eV": {"Mo 3d5/2": {"r²SCAN": 227.9, "RPBE": 227.9, "PBEsol": 227.9}}, "clean_face's_work_function_eV": {"r²SCAN": 4.63, "RPBE": 4.45, "PBEsol": 4.74}, "work_function_with_the_species_in_r²SCAN_eV": 3.94}, "lines": [{"line": "C 1s", "atom": "C1", "which_is": "C in CpH, bonded to H and 2 C, and to 2 Mo of the surface", "atoms_like_it_with_itself": 2, "bond_lengths_ang": {"H": [1.11], "C": [1.46, 1.52], "surface Mo": [2.35, 2.42]}, "height_over_the_clean_face's_outermost_heavy_atom_ang": 2.1, "binding_energy_eV": {"r²SCAN": 284.32, "RPBE": 284.37, "PBEsol": 284.47}, "shifts": [{"from": "free CpH's C bonded to H and 2 C (the mean of 2 such atoms, at 290.01 eV in r²SCAN)", "eV": {"r²SCAN": -1.06, "RPBE": -1.16, "PBEsol": -0.94}, "initial-state_part_in_r²SCAN_eV": 1.88, "final-state_part_in_r²SCAN_eV": -2.94}], "in_r²SCAN": {"bader_charge_without_and_with_the_hole_e": [-0.33, -1.19], "species'_gain_of_bader_electrons_with_the_hole": 0.75, "correction_for_the_hole's_images_already_included_eV": 0.0}}, {"line": "C 1s", "atom": "C2", "which_is": "C in CpH, bonded to H and 2 C, and to Mo of the surface", "atoms_like_it_with_itself": 2, "bond_lengths_ang": {"H": [1.09], "C": [1.43, 1.46], "surface Mo": [2.24]}, "height_over_the_clean_face's_outermost_heavy_atom_ang": 2.3, "binding_energy_eV": {"r²SCAN": 284.44, "RPBE": 284.44, "PBEsol": 284.53}, "shifts": [{"from": "free CpH's C bonded to H and 2 C (the mean of 2 such atoms, at 290.32 eV in r²SCAN)", "eV": {"r²SCAN": -1.25, "RPBE": -1.37, "PBEsol": -1.14}, "initial-state_part_in_r²SCAN_eV": 1.95, "final-state_part_in_r²SCAN_eV": -3.2}], "in_r²SCAN": {"bader_charge_without_and_with_the_hole_e": [-0.23, -1.25], "species'_gain_of_bader_electrons_with_the_hole": 0.8, "correction_for_the_hole's_images_already_included_eV": 0.0}}, {"line": "C 1s", "atom": "C3", "which_is": "C in CpH, bonded to 2 H and 2 C", "atoms_like_it_with_itself": 1, "bond_lengths_ang": {"H": [1.1, 1.11], "C": [1.52, 1.52]}, "height_over_the_clean_face's_outermost_heavy_atom_ang": 2.6, "binding_energy_eV": {"r²SCAN": 284.9, "RPBE": 284.88, "PBEsol": 284.88}, "shifts": [{"from": "free CpH's C bonded to 2 H and 2 C", "eV": {"r²SCAN": -1.41, "RPBE": -1.58, "PBEsol": -1.39}, "initial-state_part_in_r²SCAN_eV": 1.5, "final-state_part_in_r²SCAN_eV": -2.91}], "in_r²SCAN": {"bader_charge_without_and_with_the_hole_e": [0.05, -1.08], "species'_gain_of_bader_electrons_with_the_hole": 0.65, "correction_for_the_hole's_images_already_included_eV": -0.01}}, {"line": "Mo 3d5/2", "atom": "Mo4", "which_is": "surface Mo bonded to 10 Mo, and to 4 C of the species", "atoms_like_it_with_itself": 1, "bond_lengths_ang": {"Mo": "2.75 to 3.22", "species C": [2.24, 2.24, 2.35, 2.35]}, "height_over_the_clean_face's_outermost_heavy_atom_ang": 0.2, "binding_energy_eV": {"r²SCAN": 228.02, "RPBE": 228.0, "PBEsol": 228.0}, "shifts": [{"from": "the substrate's own line", "eV": {"r²SCAN": 0.12, "RPBE": 0.11, "PBEsol": 0.1}, "initial-state_part_in_r²SCAN_eV": 0.12, "final-state_part_in_r²SCAN_eV": 0.0}], "in_r²SCAN": {"bader_charge_without_and_with_the_hole_e": [0.44, -0.02], "correction_for_the_hole's_images_already_included_eV": 0.0}}, {"line": "Mo 3d5/2", "atom": "Mo5", "which_is": "surface Mo bonded to 10 Mo, and to C of the species", "atoms_like_it_with_itself": 2, "bond_lengths_ang": {"Mo": "2.63 to 3.18", "species C": [2.42]}, "height_over_the_clean_face's_outermost_heavy_atom_ang": 0.0, "binding_energy_eV": {"r²SCAN": 227.67, "RPBE": 227.66, "PBEsol": 227.66}, "shifts": [{"from": "the substrate's own line", "eV": {"r²SCAN": -0.22, "RPBE": -0.24, "PBEsol": -0.23}, "initial-state_part_in_r²SCAN_eV": -0.1, "final-state_part_in_r²SCAN_eV": -0.12}], "in_r²SCAN": {"bader_charge_without_and_with_the_hole_e": [0.12, -0.33], "correction_for_the_hole's_images_already_included_eV": 0.0}}], "agreement_of_the_functionals": {"shifts_whose_sign_they_agree_on": 5, "shifts_whose_sign_they_disagree_on": 0, "their_mean_span": "0.13 eV, or 17% of the shifts' mean size"}, "clean_face's_top_atoms'_binding_energies_in_r²SCAN_eV": ["Mo bonded to 10 Mo, 0.0 Å deep: 227.71", "Mo bonded to 14 Mo, 2.1 Å deep: 228.03"], "structure": {"about": "In Å, with z along the outward normal. The atoms with lines are numbered, and the rest of the species and the slab's nearest atoms follow.", "cell_ang": [[10.891, 0.0, 0.0], [-3.63, 10.268, 0.0], [0.0, 0.0, 21.0]], "atoms": ["C1 0.00 0.00 0.00", "C2 -0.46 -1.37 0.23", "C3 1.44 0.07 0.49", "Mo4 0.40 -1.40 -1.84", "Mo5 -0.57 1.16 -2.05", "C 0.71 -2.20 0.23", "C 1.85 -1.31 0.00", "H 0.77 -3.24 0.54", "H 2.86 -1.71 0.23", "H 1.52 0.19 1.58", "H 2.03 0.91 0.08", "H -0.71 0.81 0.23", "H -1.46 -1.66 0.54", "Mo 2.23 1.19 -2.12", "Mo 3.14 -1.47 -2.05", "Mo -1.40 -0.14 -4.19", "Mo -3.25 1.16 -2.09", "Mo -1.42 3.71 -2.07", "Mo 0.38 2.45 -4.22", "Mo -2.36 -1.42 -2.07", "Mo 1.30 -4.01 -2.07", "Mo -0.51 -2.69 -4.21", "Mo 1.31 -0.11 -4.23", "Mo -2.33 2.45 -4.22", "Mo 1.29 3.73 -2.08", "Mo -1.43 -3.99 -2.11", "Mo 2.19 -2.67 -4.19", "Mo 4.03 -3.99 -2.09"]}, "run_times": ["the ground state of a slab in VASP, in PBEsol and then RPBE and then r²SCAN (75 atoms): 2,187 s on 16 vCPUs (Intel Xeon).", "a core hole of a slab in VASP, in PBEsol and then RPBE and then r²SCAN, 5 runs (75 atoms): 1,835 to 2,787 s each on 16 vCPUs (AMD EPYC, Intel Xeon)."]}